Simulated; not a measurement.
{"formula": "Mn3CoPt12", "space_group": "P4/mmm", "property": "relaxed structure and formation energy", "method": {"name": "r²SCAN", "program": "our DFT code", "known_error": "On magnetic metals in our tests, it missed measured formation enthalpies by 0.08 eV per atom and volumes by 2% on average. Its competing phases and elements may have used any of our builds. Put on one zero, their energies agreed within 0.13 meV per atom in nine of ten, but about one magnetic run in fifty ended in another state."}, "notes": ["A learned potential took the relaxation's first steps, and DFT finished it. No distortion of lower symmetry was looked for, except any that an order of spins or orbitals brings, so the crystal may be unstable against one.", "The values with spin–orbit coupling rest on a further run, with no atom moved and the spins started along c. All the others leave it out. In our tests on six compounds, our DFT code and VASP differed by 0.01 eV per atom on average in the coupling's effect on the formation energy.", "The hull is built from a list of measured and predicted phases of these elements, in the same method. Most of those were relaxed by a learned potential and then loosely by DFT, which in a few left the potential's cell as it was.", "In our tests the cohesive energies of 22 transition metals missed by 0.4 eV per atom on average, and a compound carries its elements' errors in proportion.", "The states at the Fermi level are averaged over about 0.1 eV.", "A label such as Mn1 counts that element's sites, in the structure's order.", "The formation energy is relative to antiferromagnetic δ-Mn (lower in r²SCAN than its usual form), ferromagnetic fcc Co (lower in r²SCAN than its usual form) and fcc Pt.", "Our list of phases has no other structure of this formula, so none was compared.", "r²SCAN puts the magnetic metals Cr, Fe and Co too low in energy beside many of their compounds, so one that has been made can seem unstable, most of all where that element is among its competing phases. In our tests, the formation energies of CoSb, Co₂P, Zr₂Co, HfCo₂, FeGe, FeSi and Cr₃Si lay about 0.1 to 0.2 eV per atom above measured ones, but those of Pt's alloys with Cr or Fe (CrPt₃, FePt, FePt₃ and Fe₃Pt) lay about as far below.", "r²SCAN can give a metal moments that are too large, or that the real one lacks, and can choose the wrong order."], "structure": {"cell": {"a": 3.895, "c": 15.651}, "sites": [["Mn", "1a", 0, 0, 0], ["Mn", "2g", 0, 0, 0.2502], ["Co", "1b", 0, 0, 0.5], ["Pt", "1c", 0.5, 0.5, 0], ["Pt", "1d", 0.5, 0.5, 0.5], ["Pt", "2h", 0.5, 0.5, 0.2514], ["Pt", "4i", 0, 0.5, 0.1255], ["Pt", "4i", 0, 0.5, 0.3773]], "relaxed_in": "r²SCAN", "before_relaxation": {"source": "a calculated one from the Alexandria database", "space_group": "P4/mmm", "cell": {"a": 3.921, "c": 15.663}, "sites": [["Mn", "1a", 0, 0, 0], ["Mn", "2g", 0, 0, 0.2519], ["Co", "1b", 0, 0, 0.5], ["Pt", "1c", 0.5, 0.5, 0], ["Pt", "1d", 0.5, 0.5, 0.5], ["Pt", "2h", 0.5, 0.5, 0.2513], ["Pt", "4i", 0, 0.5, 0.1259], ["Pt", "4i", 0, 0.5, 0.3774]]}}, "values": {"formation_energy_eV_per_atom": -0.415, "energy_above_hull_meV_per_atom": 3, "cohesive_energy_eV_per_atom": 5.58, "band_gap_eV": 0.0, "states_at_fermi_level_per_eV_per_atom": 0.76, "unenhanced_sommerfeld_coefficient_mJ_per_K2_per_mol_of_atoms": 1.79, "density_g_per_cm3": 17.94, "volume_Å3_per_atom": 14.84, "magnetic_order": "ferromagnetic", "kind_of_order_is_decided_in_this_method": true, "net_moment_μB_per_formula_unit": 17.22, "formation_energy_with_spin_orbit_eV_per_atom": -0.394, "band_gap_with_spin_orbit_eV": 0.0, "states_at_fermi_level_with_spin_orbit_per_eV_per_atom": 0.78, "dimensions_of_bonding": 3, "is_polar": false, "nearest_neighbours_Å": {"Co–Pt": 2.74, "Pt–Pt": 2.74, "Mn–Pt": 2.75}, "neighbours": {"Mn1 and Mn2": "12 Pt at 2.75 to 2.78 Å [cuboctahedron]", "Co": "12 Pt (8 at 2.74 and 4 at 2.75 Å) [cuboctahedron]", "Pt1, Pt3 and Pt4": "4 Mn at 2.75 to 2.77 Å and 8 Pt at 2.75 to 2.77 Å [cuboctahedron]", "Pt2": "8 Pt at 2.74 Å and 4 Co at 2.75 Å [cuboctahedron]", "Pt5": "2 Co at 2.74 Å, 8 Pt (2 at 2.74, 4 at 2.75 and 2 at 2.77 Å) and 2 Mn at 2.78 Å [cuboctahedron]"}, "shortest_distances_of_other_pairs_Å": {"Mn–Mn": 3.89, "Co–Co": 3.89, "Mn–Co": 3.91}, "lowest_mixture_of_other_formulas": [{"formula": "MnPt3", "space_group": "Pm-3m", "share_of_atoms": 0.75, "formation_energy_eV_per_atom": -0.515, "structure_is_from": "the Materials Project"}, {"formula": "Co2Pt7", "space_group": "Fmmm", "share_of_atoms": 0.188, "formation_energy_eV_per_atom": -0.123, "structure_is_by_analogy": true}, {"formula": "CoPt2", "space_group": "I4/mmm", "share_of_atoms": 0.062, "formation_energy_eV_per_atom": -0.152, "structure_is_from": "Alexandria"}], "energy_above_that_mixture_meV_per_atom": 3}, "notes_on_the_results": {"notes": ["The relaxed crystal is itself among the listed phases, one from Alexandria."]}, "run_times": {"relaxation_and_ground_state": ["The learned potential PET-OMat, first guess at the structure, which DFT may not use (16 atoms): 12 s on 4 vCPUs (AMD EPYC).", "Our DFT code, r²SCAN single point, 6 runs (16 atoms, spin-polarised): from 12 s (32 k-points) to 34 s (196 k-points, light settings) on 4 vCPUs (AMD EPYC), summing to 2.8 min.", "Our DFT code, r²SCAN single point, 13 runs (spin-polarised): from 13 s (16 atoms, 256 k-points, light settings) to 2.3 min (64 atoms, 64 k-points, light settings) on 16 vCPUs, summing to 9.7 min.", "Our DFT code, r²SCAN relaxation, 3 runs (spin-polarised): from 17 s (16 atoms, 196 k-points, 5 steps) to 94 s (16 atoms, 864 k-points, 4 steps) on 16 vCPUs, summing to 2.4 min.", "Our DFT code, r²SCAN single point with band energies (16 atoms, 864 k-points, bands at 111 k-points, spin-polarised): 36 s on 16 vCPUs (AMD EPYC).", "Our DFT code, r²SCAN single point with density of states (16 atoms, 98 k-points, 784-point k-mesh for the density of states, spin-polarised): 24 s on 16 vCPUs (AMD EPYC).", "Our DFT code, r²SCAN+SOC single point with density of states (16 atoms, 98 k-points, 784-point k-mesh for the density of states): 88 s on 16 vCPUs (AMD EPYC).", "Together these used 4.1 vCPU-hours."]}}